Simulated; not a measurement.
{"material": "amorphous Ta₈₉Sc₁₁ oxide", "nominal_atomic_percent": {"O": 70.5, "Sc": 3.24, "Ta": 26.25}, "how_its_cells_were_made": "The learned potential PET-MAD-S 1.6 cooled 6 melts of about 102 atoms (starting temperature 4100 to 4400 K) at 91 to 97 K/ps, with its pressure corrected to DFT's, to 45% of their starting temperature, and then to 300 K in a few ps. VASP, in r²SCAN+rVV10 without spin, then relaxed each glass's atoms and volume at 0 K. Springs kept the hot anions from pairing. So fast a quench leaves more disorder than a real glass has, and the composition may really crystallise or unmix.", "cell": "Number 3 of 6. One cell's values scatter about the glass's.", "atoms_in_the_cell": {"O": 72, "Sc": 3, "Ta": 27}, "structure": {"method": "A learned potential's quench, last relaxed in r²SCAN+rVV10 by our DFT code.", "cubic_cell_side_angstrom": 11.145, "positions_angstrom": {"O": [[10.5, 2.57, 11.1], [2.12, 0.19, 7.13], [3.5, 8.92, 7.55], [7.49, 9.38, 10.5], [10.95, 7.62, 3.97], [1.31, 3.48, 2.31], [6.52, 4.66, 7.4], [9.75, 4.22, 8.81], [3.71, 9.22, 4.32], [9.07, 4.85, 0.44], [5.2, 8.46, 9.69], [2.06, 0.13, 4.76], [2.67, 2.8, 4.43], [6.62, 5.35, 1.66], [5.71, 2.11, 5.75], [0.12, 5.96, 1.76], [4.64, 4.53, 5.85], [6.39, 11.09, 3.22], [7.75, 2.37, 1.13], [5.65, 0.68, 0.29], [8.15, 6.24, 6.32], [4.32, 9.92, 1.64], [6.46, 10.37, 8.38], [8.92, 9.13, 8.18], [9.33, 0.78, 7.43], [8.68, 5.79, 3.06], [0.12, 1.51, 4.71], [6.61, 5.84, 4.5], [1.03, 4.38, 10.83], [10.48, 8.65, 1.42], [11.03, 0.72, 2.03], [4.52, 7.02, 5.34], [8.91, 3.48, 6.04], [10.35, 6.75, 9.98], [8.61, 10.78, 1.89], [0.23, 9.81, 7.99], [6.43, 8.0, 7.08], [3.44, 3.74, 0.73], [7.96, 7.92, 1.33], [3.0, 10.51, 10.19], [10.48, 5.39, 5.05], [3.48, 6.17, 10.29], [5.19, 2.41, 2.7], [7.27, 10.61, 5.81], [7.62, 6.7, 9.28], [9.79, 3.18, 2.31], [7.63, 8.58, 3.85], [2.36, 7.78, 1.31], [10.04, 10.17, 4.17], [1.48, 8.55, 5.82], [3.17, 1.15, 2.08], [9.26, 0.29, 10.67], [4.58, 3.76, 9.19], [6.49, 2.0, 8.02], [2.32, 6.9, 3.66], [2.36, 2.32, 9.83], [4.54, 6.34, 7.8], [0.39, 0.94, 9.13], [3.29, 2.53, 7.03], [5.21, 7.48, 2.58], [1.76, 7.74, 9.11], [10.34, 9.34, 10.2], [4.08, 4.63, 3.3], [4.42, 0.68, 8.54], [1.49, 9.51, 2.91], [1.92, 5.59, 5.92], [10.78, 7.12, 7.19], [1.84, 4.51, 8.56], [7.6, 3.62, 3.81], [8.7, 1.14, 4.57], [4.54, 10.93, 6.05], [0.41, 2.54, 6.9]], "Sc": [[0.42, 3.2, 9.06], [5.64, 3.49, 4.33], [5.09, 10.52, 10.0]], "Ta": [[5.04, 0.56, 1.98], [2.58, 0.68, 8.99], [10.12, 10.92, 8.89], [7.93, 4.08, 1.98], [3.6, 8.49, 2.6], [5.2, 3.28, 7.48], [2.98, 4.38, 10.03], [0.0, 4.17, 1.21], [6.07, 6.27, 6.41], [0.67, 7.7, 2.28], [9.78, 1.87, 5.93], [0.55, 6.87, 5.55], [3.19, 3.03, 2.42], [9.49, 1.48, 1.09], [7.98, 10.48, 4.07], [8.94, 9.45, 0.56], [3.4, 5.71, 4.75], [0.02, 8.09, 8.77], [9.01, 5.54, 9.82], [8.65, 5.1, 4.98], [7.26, 8.57, 8.7], [1.95, 1.86, 5.89], [6.02, 0.43, 6.91], [7.09, 7.04, 2.75], [2.93, 9.8, 5.97], [0.45, 10.97, 3.58], [3.76, 7.53, 8.92]]}}, "density": {"method": "The volume that VASP's r²SCAN+rVV10 gave after the learned potential's quench.", "known_error": "It was 4% from the measured density (root mean square) in 45 oxide glasses and dense films.", "g_per_cm3": 7.4}, "thermal_conductivity": {"method": "Calculated by the harmonic theory of Allen and Feldman, in r²SCAN+rVV10 without spin, by our plane-wave PAW DFT code. That relaxed the cell's atoms again at its volume, to 0.003 eV/Å, and found its force constants by perturbation theory, at 500 eV and Γ. They were interpolated to 4×4×4 wavevectors, with the long-ranged forces of the Born charges. A mode's diffusivity sums its couplings to the others by the heat flux, and we gave that sum's delta function a Gaussian's standard deviation of 1.1 meV, which is four spacings of the lower half of the modes. The modes have Bose–Einstein statistics, and the structure is frozen at every temperature. Anharmonicity, the long free paths of sound waves, any electrons' heat and a film's interfaces are left out.", "known_error": "It usually reads low, and it failed its check on films. For about 55 bulk oxide glasses at room temperature, it gave a median 0.8 of the measured value, and 0.65 to 1.1 for eight in ten. About a quarter of those were measured as diffusivities, which we multiplied by our own heat capacities. For 19 oxide and nitride films the median was 0.8 too, but that range was 0.5 to 1.6, and it predicted the changes between one laboratory's films no better than assuming none. In–Zn and In–Ga–Zn oxides read 0.45 to 0.75, and no oxide of Hf or Zr could be checked. Other temperatures are nearly unchecked, and the cold values can be much lower still, as Si₃N₄'s was at 100 K.", "at_300_k_w_per_m_k": 0.64, "along_x_y_and_z_at_300_k_w_per_m_k": [0.622, 0.707, 0.589], "by_temperature_w_per_m_k": {"100 K": 0.339, "150 K": 0.452, "200 K": 0.534, "250 K": 0.594, "300 K": 0.64, "400 K": 0.699, "500 K": 0.734, "600 K": 0.756}}, "dielectric_response": {"method": "Perturbation theory in r²SCAN+rVV10 by our DFT code, on a shifted 2×2×2 mesh, with the ions' part from the harmonic modes at Γ. One soft mode can dominate that part in a cell.", "known_error": "These weren't themselves checked against measurements. In 356 oxide cells both constants were a median 2% above those of a method in VASP, whose static constant erred by about 25% against measured oxides. That one was 1.6 to 1.8 times too high for five of nine films with much La or Zr, and only 0.4 to 0.6 of the four highest measured constants, those of Nb₂O₅, SrTa₂O₆, LaLuO₃ and a bismuth borate.", "electronic_dielectric_constant": 4.31, "static_dielectric_constant": 21.1, "mean_born_charges_e": {"O": -2.45, "Sc": 3.93, "Ta": 6.11}}, "run_times": ["r²SCAN+rVV10 relaxation, perturbation theory with a field and Allen–Feldman sums in our DFT code (102 atoms): 580 s on 16 vCPUs (AMD EPYC)."]}